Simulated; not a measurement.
{"formula": "SrNb4O6", "space_group": "P4/mmm", "property": "Bader charges", "method": {"name": "r²SCAN, with Bader's analysis of the density", "program": "our DFT code", "known_error": "In our tests on over 100 crystals, our DFT code's and VASP's mean charges of an element differed by 0.01 e in the median, and by about 0.3 e at most, in perchlorates, where our DFT code's match a calculation with all the electrons."}, "notes": ["Sites are numbered by element in the order of the structure's list, and are given only where an element's atoms differ by 0.05 e or more.", "A Bader charge is not an oxidation state: in a salt it's usually smaller, and in an alloy it also counts how the atoms share the space.", "Our own script averages the atoms' charges, and gives any maximum of the density on a bond between two like atoms of a non-metal or metalloid to those atoms.", "Electrons between the atoms, as in an electride, count as an atom's unless the density has a maximum there.", "The remaining notes are on the crystal's structure and ground state.", "A crystal with this formula and space group has been made, but this one began from another, predicted structure, and needn't have the same arrangement of atoms."], "structure": {"cell": {"a": 4.176, "c": 8.083}, "sites": [["Sr", "1a", 0, 0, 0], ["Nb", "2e", 0, 0.5, 0.5], ["Nb", "2h", 0.5, 0.5, 0.2513], ["O", "1b", 0, 0, 0.5], ["O", "1c", 0.5, 0.5, 0], ["O", "4i", 0, 0.5, 0.2368]], "relaxed_in": "r²SCAN", "starting_structure": "a calculated one from the Alexandria database"}, "values": {"mean_charges_e": {"Sr": 1.67, "Nb": 1.57, "O": -1.33}, "charges_of_unlike_sites_e": {"Nb1": 1.22, "Nb2": 1.92}, "mean_basin_volumes_Å3": {"Sr": 17.1, "Nb": 12.4, "O": 12.4}}, "ground_state": {"method": "r²SCAN", "program": "our DFT code", "energy_above_hull_meV_per_atom": 5, "magnetic_order": "none"}, "run_times": {"this_property": ["Our DFT code, r²SCAN single point with Bader charges (11 atoms, 600 k-points): 19 s on 4 vCPUs (AMD EPYC)."]}}